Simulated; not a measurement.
{"formula": "Cu5FeS4", "space_group": "Pm", "property": "Bader charges", "method": {"name": "r²SCAN, with Bader's analysis of the density", "program": "our DFT code", "known_error": "In our tests on over 100 crystals, our DFT code's and VASP's mean charges of an element differed by 0.01 e in the median, and by about 0.3 e at most, in perchlorates, where our DFT code's match a calculation with all the electrons."}, "notes": ["Sites are numbered by element in the order of the structure's list, and are given only where an element's atoms differ by 0.05 e or more.", "A Bader charge is not an oxidation state: in a salt it's usually smaller, and in an alloy it also counts how the atoms share the space.", "Our own script averages the atoms' charges, and gives any maximum of the density on a bond between two like atoms of a non-metal or metalloid to those atoms.", "Electrons between the atoms, as in an electride, count as an atom's unless the density has a maximum there.", "The remaining notes are on the crystal's structure and ground state.", "r²SCAN can give a metal moments that are too large, or that the real one lacks, and can choose the wrong order."], "caution": "The crystal's structure or ground state is in some doubt; see the notes after the results.", "structure": {"cell": {"a": 6.595, "b": 3.838, "c": 6.62, "beta": 108.9}, "sites": [["Cu", "1a", 0, 0, 0], ["Cu", "1a", 0.241, 0, 0.7375], ["Cu", "1a", 0.4958, 0, 0.4785], ["Cu", "1b", 0.764, 0.5, 0.7438], ["Cu", "1b", 1.0002, 0.5, 0.4763], ["Fe", "1b", 0.5112, 0.5, 1.0083], ["S", "1a", 0.3753, 0, 0.116], ["S", "1a", 0.8714, 0, 0.6016], ["S", "1b", 0.3846, 0.5, 0.6301], ["S", "1b", 0.8745, 0.5, 0.1162]], "relaxed_in": "r²SCAN", "starting_structure": "a calculated one from the Alexandria database"}, "values": {"mean_charges_e": {"Cu": 0.53, "Fe": 1.11, "S": -0.93}, "charges_of_unlike_sites_e": {"Cu1": 0.54, "Cu2": 0.5, "Cu3": 0.56, "Cu4": 0.5, "Cu5": 0.54, "S1": -0.94, "S2": -0.94, "S3": -0.96, "S4": -0.9}, "mean_basin_volumes_Å3": {"Cu": 12.5, "Fe": 12.0, "S": 21.0}}, "ground_state": {"method": "r²SCAN", "program": "our DFT code", "energy_above_hull_meV_per_atom": 61, "magnetic_order": "antiferromagnetic"}, "notes_on_the_results": {"notes": ["The remaining notes are on the crystal's structure and ground state.", "The ground state's bands, in r²SCAN, touch or overlap only slightly, and that functional can close a real gap."]}, "run_times": {"this_property": ["Our DFT code, r²SCAN single point with Bader charges (20 atoms, 300 k-points, spin-polarised): 85 s on 16 vCPUs (AMD EPYC)."]}}